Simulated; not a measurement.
{"formula": "VOF3", "space_group": "P2_12_12_1", "property": "orbital make-up of the electronic states", "method": {"name": "r²SCAN+rVV10, with Löwdin's projections of the states", "program": "our DFT code", "known_error": "In our tests on 61 crystals, our DFT code and VASP agreed within 0.05 eV on a centre and 1 point on a share nine times in ten, but another choice of orbitals often changes a share by 10 to 60% of itself, and typically moves a centre by 0.1 eV, or by 0.3 for an early metal's d and 0.7 for a metal's p."}, "notes": ["Our DFT code projects the states on free atoms' orbitals, made orthogonal by Löwdin's method, and our own script averages over energy, so counts and shares are approximate.", "A shell's centre is the mean energy of the middle 80% of its filled states, over all its element's atoms, and its marks are the means around their 10% and 90% points. Its count includes its share of the bonds, so a formally empty shell has one too.", "What a shell has below the lowest energy that is counted, as in the 2s bands of N, O and F, is left out, so its count can be short.", "Energies are from the valence-band top, and states are counted down to −12 eV. A shell may have gaps between its marks, so its centre is a mean and needn't be a level. Weight in a distant band can pull a mark far out, and the centre too.", "The shares of the highest filled and the lowest empty state are means over any states that are degenerate with them. Those within 0.3 eV can differ, since a flatter band nearby can outweigh that state.", "The rest of the states lies in shells that aren't named, such as most elements' outer s, or in no orbital, as between the atoms. Most metals' empty p shells aren't projected on, so their neighbours' counts and shares take in part of that weight.", "The remaining notes are on the crystal's structure and ground state.", "In our tests on thirteen oxides of pentavalent V, the gap in r²SCAN was from 13% narrower than the measured one to 30% wider, and more often wider."], "caution": "The crystal's structure or ground state is in some doubt; see the notes after the results.", "values": {"filled_shells": {"V 3d": {"electrons_per_atom": 2.7, "centre_eV": -3.22, "lower_mark_eV": -4.4, "upper_mark_eV": -1.3}, "O 2p": {"electrons_per_atom": 4.5, "centre_eV": -1.73, "lower_mark_eV": -3.9, "upper_mark_eV": -0.2}, "F 2p": {"electrons_per_atom": 5.4, "centre_eV": -2.22, "lower_mark_eV": -4.0, "upper_mark_eV": -0.7}}, "shares_within_0.3_eV_of_the_valence_band_top_percent": {"O 2p": 49, "F 2p": 46, "V 3d": 5, "the rest": 1}, "shares_within_0.3_eV_of_the_conduction_band_bottom_percent": {"V 3d": 75, "F 2p": 20, "O 2p": 3, "the rest": 2}, "shares_of_the_highest_filled_state_percent": {"O 2p": 64, "F 2p": 30, "V 3d": 6, "the rest": 1}, "shares_of_the_lowest_empty_state_percent": {"V 3d": 75, "F 2p": 21, "O 2p": 2, "the rest": 2}}, "structure": {"cell": {"a": 5.52, "b": 4.733, "c": 8.937}, "sites": [["V", "4a", 0.1809, 0.1014, 0.1095], ["O", "4a", 0.1378, 0.7408, 0.4973], ["F", "4a", 0.0956, 0.3832, 0.2349], ["F", "4a", 0.1223, 1.0527, 0.7334], ["F", "4a", 0.1095, 0.7975, 0.011]], "relaxed_in": "r²SCAN+rVV10", "starting_structure": "a calculated one from the Materials Project"}, "ground_state": {"method": "r²SCAN+rVV10", "program": "our DFT code", "energy_above_hull_meV_per_atom": 6, "magnetic_order": "none"}, "notes_on_the_results": {"notes": ["The remaining notes are on the crystal's structure and ground state.", "The crystal's relaxation moved far from the starting structure.", "The crystal's strongest bonds, judged by their lengths, formed chains before its relaxation, and now form a three-dimensional network.", "The crystal lies 6 meV per atom above another structure of this formula, one from our own calculations in space group P2_1/c."]}, "run_times": {"this_property": ["Our DFT code, r²SCAN+rVV10 single point with density of states (20 atoms, 90 k-points, 840-point k-mesh for the density of states): 44 s on 16 vCPUs (AMD EPYC)."]}}